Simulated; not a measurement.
{"formula": "Mg2AgGa2", "space_group": "P4/mbm", "property": "relaxed structure and formation energy", "method": {"name": "r²SCAN", "program": "dft", "known_error": "On alloys and other crystals with few anions or none in our tests, it missed measured formation enthalpies by 0.05 eV per atom and volumes by 1.5% on average. Its competing phases and elements may have used any of our builds. Put on one zero, their energies agreed within 0.13 meV per atom in nine of ten, but about one magnetic run in fifty ended in another state."}, "notes": ["A learned potential took the relaxation's first steps, and DFT finished it. No distortion of lower symmetry was looked for, except any that an order of spins or orbitals brings, so the crystal may be unstable against one.", "The hull is built from a list of measured and predicted phases of these elements, in the same method. Most of those were relaxed by a learned potential and then loosely by DFT, which in a few left the potential's cell as it was.", "In our tests the cohesive energies of 22 transition metals missed by 0.4 eV per atom on average, and a compound carries its elements' errors in proportion.", "The states at the Fermi level are averaged over about 0.1 eV.", "The formation energy is relative to hcp Mg, fcc Ag and α-Ga.", "Our list of phases has no other structure of this formula, so none was compared."], "values": {"formation_energy_eV_per_atom": -0.133, "energy_above_hull_meV_per_atom": 41, "cohesive_energy_eV_per_atom": 2.53, "band_gap_eV": 0.0, "states_at_fermi_level_per_eV_per_atom": 0.3, "unenhanced_sommerfeld_coefficient_mJ_per_K2_per_mol_of_atoms": 0.7, "density_g_per_cm3": 5.23, "volume_Å3_per_atom": 18.8, "magnetic_order": "none", "dimensions_of_bonding": 3, "is_polar": false, "nearest_neighbours_Å": {"Ga–Ga": 2.53, "Ag–Ga": 2.62, "Mg–Ga": 2.81}, "neighbours": {"Mg": "6 Ga (2 at 2.81 and 4 at 2.92 Å), 5 Mg (1 at 3.20 and 4 at 3.53 Å) and 4 Ag at 3.25 Å", "Ag": "4 Ga at 2.62 Å and 8 Mg at 3.25 Å [distorted cuboctahedron]", "Ga": "1 Ga at 2.53 Å, 2 Ag at 2.62 Å and 6 Mg (2 at 2.81 and 4 at 2.92 Å)"}, "lowest_mixture_of_other_formulas": [{"formula": "MgGa2", "space_group": "P6_3/mmc", "share_of_atoms": 0.6, "formation_energy_eV_per_atom": -0.149, "structure_is_from": "the Materials Project"}, {"formula": "MgAg", "space_group": "Pm-3m", "share_of_atoms": 0.4, "formation_energy_eV_per_atom": -0.211, "structure_is_from": "the Materials Project"}], "energy_above_that_mixture_meV_per_atom": 41}, "structure": {"cell": {"a": 6.711, "c": 4.175}, "sites": [["Mg", "4g", 0.1687, 0.6687, 0], ["Ag", "2b", 0, 0, 0.5], ["Ga", "4h", 0.3669, 0.8669, 0.5]], "relaxed_in": "r²SCAN", "before_relaxation": {"source": "a calculated one from the Alexandria database", "space_group": "P4/mbm", "cell": {"a": 6.798, "c": 4.205}, "sites": [["Mg", "4g", 0.1688, 0.6688, 0], ["Ag", "2b", 0, 0, 0.5], ["Ga", "4h", 0.3664, 0.8664, 0.5]]}}, "notes_on_the_results": {"notes": ["No moments survive from a start with parallel spins."]}, "run_times": {"relaxation_and_ground_state": ["The learned potential PET-MAD, first guess at the structure, which DFT may not use (10 atoms): 11 s on 4 vCPUs (Intel Xeon).", "r²SCAN single point, 4 runs (10 atoms): from 5 s (48 k-points, spin-polarised) to 17 s (504 k-points) on 4 vCPUs, summing to 42 s.", "r²SCAN relaxation (10 atoms, 192 k-points, 5 steps): 25 s on 4 vCPUs (Intel Xeon).", "r²SCAN single point with band energies (10 atoms, 250 k-points, bands at 138 k-points): 7 s on 16 vCPUs (AMD EPYC).", "Together these used 7.1 vCPU-minutes."]}}